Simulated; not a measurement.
{"series": "Knocking Si, kicked with any ligands of its own, off α-cristobalite SiO₂, along the normal", "what_changes": "the face and its ending, and with them the slab", "about": "These values are gathered from the members' own records, and the series may have further members that aren't given here. A pair of members is compared in the methods that have both. The methods disagree on it if two put it in opposite orders, each by more than any stated margin, and it's otherwise too close to tell if one is within that margin. Signs are counted likewise. A percentage is null where the mean size is within the margin. Agreement between methods doesn't show that they're right.", "quantities": [{"quantity": "the least kick that takes it off, in eV", "methods_and_checks": ["Molecular dynamics in r²SCAN in VASP, on few k-points, with each threshold found to within 3%. Where surfaces are compared, each has one site, chosen for its few bonds to the host, and beside a foreign atom if any is. It needn't be the easiest site. A group's atoms all get the same velocity, and the threshold for a recoil of just one of them could be quite different. A sample was searched again in other functionals. Three thresholds in r²SCAN were checked against electron-beam damage. A threshold's largest part is the energy to free an atom, which was checked by 24 elements' cohesive energies, without zero-point or spin–orbit terms. In r²SCAN those are a mean of 0.36 eV (6%) off, and the differences between elements 0.51 eV (25%), of which 94% have the right sign. The three thresholds meet the marks that were set beforehand, and those differences miss theirs, of 20%. Neither check has a surface of this sort, so it's unchecked."], "members": [{"member": "a rearranged form of α-cristobalite SiO₂(101) with NH₂: Si(NH₂) from atom 47, with 3 bonds to O", "note": "A weaker kick tears the group apart, so this doesn't show how strongly its leading atom is held. Its own record lists doubts.", "r²SCAN": 25.1}, {"member": "α-cristobalite SiO₂(101) with 2.4 OSiMe₃ and 2.4 OH per nm²: Si(CH₃)₃ from atom 133, with 1 bond to O"}, {"member": "α-cristobalite SiO₂(101) with 4.9 Cl per nm²: SiCl from atom 80, with 3 bonds to O", "note": "A weaker kick tears the group apart, so this doesn't show how strongly its leading atom is held. Its own record lists doubts.", "r²SCAN": 38.0}, {"member": "α-cristobalite SiO₂(101) with 4.9 F per nm²: SiF from atom 80, with 3 bonds to O", "r²SCAN": 23.6}, {"member": "α-cristobalite SiO₂(101) with 4.9 OCH₃ per nm²: SiO(CH₃) from atom 80, with 3 bonds to O", "note": "A weaker kick tears the group apart, so this doesn't show how strongly its leading atom is held. Its own record lists doubts.", "r²SCAN": 30.8}, {"member": "α-cristobalite SiO₂(101) with 4.9 Si–CH₃ per nm²: Si(CH₃) from atom 80, with 3 bonds to O", "note": "SiO leaves. A weaker kick tears the group apart, so this doesn't show how strongly its leading atom is held. Its own record lists doubts.", "r²SCAN": 26.6}, {"member": "α-cristobalite SiO₂(101) with 4.9 Si–H per nm²: SiH from atom 80, with 3 bonds to O", "r²SCAN": 22.5}, {"member": "α-cristobalite SiO₂(101) with 4.9 single silanols per nm²: Si(OH) from atom 80, with 3 bonds to O", "note": "A weaker kick tears the group apart, so this doesn't show how strongly its leading atom is held. Its own record lists doubts.", "r²SCAN": 24.7}]}, {"quantity": "the frozen removal energy, in eV", "methods_and_checks": ["In VASP, on few k-points. The energy to take the kicked atoms far away with every atom frozen, theirs and the slab's, as single points on the r²SCAN structure. The slab and the free atoms are each neutral, and each the lowest that a few starting spins led to. The other methods start from r²SCAN's electronic states, and only rVV10 has long-range dispersion. Nothing relaxes, so it's more than a desorption energy. It can't be measured."], "members": [{"member": "a rearranged form of α-cristobalite SiO₂(101) with NH₂: Si(NH₂) from atom 47, with 3 bonds to O", "note": "Its own record lists doubts.", "r²SCAN": 15.77, "r²SCAN+rVV10": 16.0, "PBEsol": 15.88, "RPBE": 14.22, "HSE06": 15.67}, {"member": "α-cristobalite SiO₂(101) with 2.4 OSiMe₃ and 2.4 OH per nm²: Si(CH₃)₃ from atom 133, with 1 bond to O", "r²SCAN": 5.97, "r²SCAN+rVV10": 6.34, "PBEsol": 5.99, "RPBE": 4.99, "HSE06": 5.79}, {"member": "α-cristobalite SiO₂(101) with 4.9 Cl per nm²: SiCl from atom 80, with 3 bonds to O", "note": "Its own record lists doubts.", "r²SCAN": 15.79, "r²SCAN+rVV10": 16.02, "PBEsol": 15.9, "RPBE": 14.32, "HSE06": 15.65}, {"member": "α-cristobalite SiO₂(101) with 4.9 F per nm²: SiF from atom 80, with 3 bonds to O", "r²SCAN": 16.16, "r²SCAN+rVV10": 16.32, "PBEsol": 16.26, "RPBE": 14.74, "HSE06": 16.02}, {"member": "α-cristobalite SiO₂(101) with 4.9 OCH₃ per nm²: SiO(CH₃) from atom 80, with 3 bonds to O", "note": "Its own record lists doubts.", "r²SCAN": 15.98, "r²SCAN+rVV10": 16.27, "PBEsol": 15.99, "RPBE": 14.38, "HSE06": 15.81}, {"member": "α-cristobalite SiO₂(101) with 4.9 Si–CH₃ per nm²: Si(CH₃) from atom 80, with 3 bonds to O", "note": "Its own record lists doubts.", "r²SCAN": 16.27, "r²SCAN+rVV10": 16.51, "PBEsol": 16.39, "RPBE": 14.79, "HSE06": 16.14}, {"member": "α-cristobalite SiO₂(101) with 4.9 Si–H per nm²: SiH from atom 80, with 3 bonds to O", "r²SCAN": 16.31, "r²SCAN+rVV10": 16.46, "PBEsol": 16.53, "RPBE": 15.01, "HSE06": 16.22}, {"member": "α-cristobalite SiO₂(101) with 4.9 single silanols per nm²: Si(OH) from atom 80, with 3 bonds to O", "note": "Its own record lists doubts.", "r²SCAN": 16.13, "r²SCAN+rVV10": 16.33, "PBEsol": 16.23, "RPBE": 14.62, "HSE06": 16.0}], "agreement": {"margin": 0.1, "all methods": {"on_each_member's_sign": {"agree": 8, "disagree": 0}, "on_each_pair's_order": {"agree": 21, "disagree": 0, "too_close_to_tell": 7}}, "r²SCAN+rVV10 against r²SCAN": {"on_each_member's_sign": {"agree": 8, "disagree": 0}, "on_each_pair's_order": {"agree": 23, "disagree": 0, "too_close_to_tell": 5}, "mean_difference": 0.234, "mean_absolute_difference_as_percent_of_the_mean_size": 1.6, "mean_absolute_difference_in_changes_between_members_as_percent_of_their_mean_size": 3.0}, "PBEsol against r²SCAN": {"on_each_member's_sign": {"agree": 8, "disagree": 0}, "on_each_pair's_order": {"agree": 24, "disagree": 0, "too_close_to_tell": 4}, "mean_difference": 0.0988, "mean_absolute_difference_as_percent_of_the_mean_size": 0.7, "mean_absolute_difference_in_changes_between_members_as_percent_of_their_mean_size": 2.6}, "RPBE against r²SCAN": {"on_each_member's_sign": {"agree": 8, "disagree": 0}, "on_each_pair's_order": {"agree": 23, "disagree": 0, "too_close_to_tell": 5}, "mean_difference": -1.41, "mean_absolute_difference_as_percent_of_the_mean_size": 9.6, "mean_absolute_difference_in_changes_between_members_as_percent_of_their_mean_size": 7.7}, "HSE06 against r²SCAN": {"on_each_member's_sign": {"agree": 8, "disagree": 0}, "on_each_pair's_order": {"agree": 25, "disagree": 0, "too_close_to_tell": 3}, "mean_difference": -0.135, "mean_absolute_difference_as_percent_of_the_mean_size": 0.9, "mean_absolute_difference_in_changes_between_members_as_percent_of_their_mean_size": 1.3}}}]}